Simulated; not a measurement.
{"formula": "Ag2MnF6", "space_group": "P-3", "property": "lattice thermal conductivity", "of": {"temperature_K": 600}, "method": {"name": "the phonons' Boltzmann equation with three-phonon, four-phonon and isotope scattering but none by spins, and wave-like tunnelling between branches, on forces from r²SCAN+U", "program": "The DFT code, phono3py 4.13 and FourPhonon 1.3, with our own scripts for the force constants", "known_error": "In our tests near 300 K, some in PBEsol, crystals that were too anharmonic for this method or had imaginary modes came out at 0.3 to 4 times the measured value."}, "notes": ["The crystal is taken as perfectly ordered, and any mixing of its elements on one kind of site, as in a solid solution, would usually lower the conductivity, and greatly if their masses differ widely.", "Wavevectors q are in the reciprocal axes of the conventional cell.", "The remaining notes are on the crystal's structure and ground state.", "In our tests on five chlorides and bromides, the gap in r²SCAN with a U was up to 1.5 eV too narrow. We have tested no fluoride, whose gap may be several eV too narrow.", "r²SCAN+U can choose the wrong magnetic order, or give one to a crystal that really has none."], "caution": "Some of these results are doubtful; see the notes after them.", "values": {}, "structure": {"cell": {"a": 5.402, "c": 4.648}, "sites": [["Ag", "2d", "1/3", "2/3", 0.3966], ["Mn", "1a", 0, 0, 0], ["F", "6g", 0.0691, 0.306, 0.7771]], "relaxed_in": "r²SCAN+U (U = 1.7 eV on Mn)", "starting_structure": "a calculated one, made by putting other elements into a structure from the Materials Project or the Crystallography Open Database and relaxing it with the learned potential PET-OMat"}, "ground_state": {"method": "r²SCAN+U", "program": "dft", "energy_above_hull_meV_per_atom": 0, "magnetic_order": "ferromagnetic", "kind_of_order_is_decided_in_this_method": false}, "notes_on_the_results": {"notes": ["The conductivity isn't settled, since at 600 K the calculated widths of its phonons are on average 24.9% of their frequencies, counting none as over 100%, and we trust this perturbation theory only up to 8%. Without four-phonon scattering, whose calculated rates are unsure once they are so high, the mean width would be 14.3%. The fitted force constants give no imaginary phonon.", "The solution itself came to 0.72 W/(m K), as a mean over directions. That and the figures below may be far off, and count as no values. In our tests, crystals that were too anharmonic mostly came out at 0.4 to 0.9 times their measured conductivities, but CuI at 4 times. The force constants were fitted to the forces in 78 randomly displaced supercells, with Born charges found by perturbation theory with PBEsol+U, on the crystal as relaxed in that, with a U of 3.9 eV on Mn.", "By direction, the solution came to 0.71 W/(m K) in the plane of a and b, and 0.76 along c.", "The forces are those of the ferromagnetic state that was calculated, at 0 K. Its spins then have less symmetry than the crystal, so the fit averages the force constants over their domains, and misses the harmonic forces by 3.9%. Heat that the spins carry is left out, and so is their scattering of phonons. That scattering would lower the lattice's part, above all where the spins are disordered. In our test at 300 K, MnF₂, MnO and MnTe, and NiO and Fe₂O₃ with a U, came out at 0.7 to 1.4 times their measured conductivities, but Cr₂O₃ at 3.4 times.", "The heat capacity is 3.04 MJ/(m³ K). In displacements as large as classical thermal motion's, the cubic forces are 29% of the harmonic ones. The strongest bonds set that figure, which says little of a loosely held atom. Over all the modes, most of which carry little heat, the phonons' widths are on average 24.9% of their frequencies, and would be 14.3% without four-phonon scattering. Four-phonon collisions make 43% of the scattering of those that carry the heat.", "Half of the heat is carried by phonons below 38 cm⁻¹, and nine tenths below 298, in a spectrum that reaches 632 and whose widest gap runs from 336 to 461. Half is carried by free paths of over 0.71 nm, in modes that hold 2.8% of the heat capacity. Half is carried by phonons that are faster than 1.5 km/s, and half by those that live longer than 0.45 ps. These medians follow whichever modes still carry the heat, so more scattering can raise them.", "By frequency, in steps of 100 cm⁻¹ from zero, the shares of the heat are 75, 7, 8, 2, 2 and 4%, with 2% above 600. By branch, counted from the lowest at each wavevector, the first 6 carry 31, 20, 16, 3, 2 and 3%, and the other 21 together 25%.", "These are the 8 modes with the largest shares of the heat on this mesh of 1,331 wavevectors, each with its number of equivalent wavevectors, its frequency, speed and lifetime, and their joint share: branch 3 at q = (1/11, 0, 0), ×6, 20 cm⁻¹, 2.7 km/s, 3.7 ps, 3.6%; branch 1 at q = (1/11, 0, 1/11), ×6, 12 cm⁻¹, 2.6 km/s, 2.4 ps, 2.0%; branch 1 at q = (0, 1/11, 1/11), ×6, 10 cm⁻¹, 2.6 km/s, 2.1 ps, 1.8%; branch 2 at q = (1/11, 0, 1/11), ×6, 14 cm⁻¹, 2.1 km/s, 2.9 ps, 1.6%; branch 2 at q = (1/11, 0, 0), ×6, 13 cm⁻¹, 2.0 km/s, 2.6 ps, 1.4%; branch 2 at q = (0, 1/11, 1/11), ×6, 14 cm⁻¹, 1.7 km/s, 3.1 ps, 1.1%; branch 2 at q = (1/11, 1/11, 0), ×6, 17 cm⁻¹, 1.9 km/s, 2.5 ps, 1.0%; branch 1 at q = (2/11, 0, 1/11), ×6, 18 cm⁻¹, 2.6 km/s, 1.4 ps, 0.9%. The modes nearest Γ also stand for the longer waves that the mesh misses, so their shares, and those of the lowest frequencies, depend on the mesh. The four-phonon rates are sampled at random, so the lifetime and share of a mode that is scattered mostly that way can be far off.", "It would be 32% higher without four-phonon scattering, the same with one isotope of each element, and 1% lower by relaxation times, which treat every collision as resisting the flow. Tunnelling between modes gives 71% of it, or 0.52 W/(m K), which is left out of the shares of the heat above. In grains of 100 nm, whose walls scatter every phonon, it is 0.72 W/(m K), or 100% as much. That includes 0.52 W/(m K) of tunnelling, which was calculated again with the walls' scattering added to the modes' widths. Of the heat in those grains, tunnelling aside, half is carried below 39 cm⁻¹ and nine tenths below 300, and the lowest three branches carry 67%. With tunnelling, the conductivity within such a grain is 0.70 W/(m K) along a, 0.70 along b and 0.75 along c. Tunnelling isn't calculated again for the mean values without four-phonon scattering and with one isotope of each element, but is held at 0.52 W/(m K).", "By the fitted force constants, the lowest optical mode at Γ is 45 cm⁻¹, moving the atoms mostly along c, with 90% of its kinetic energy on Ag and 10% on F; and the lowest mode of the waves that double the cell, at M, is 14 cm⁻¹, with 56% of its kinetic energy on Ag, 30% on F and 14% on Mn. Under 40 cm⁻¹ the fit can be off by tens of cm⁻¹, and can hide a weak instability. A mode can be low because its atoms are heavy, so these shares needn't show which atom is held most loosely.", "At 600 K its phonons are strongly damped. Heat then also shifts their frequencies, which is left out, and can change the value by a third or more.", "In its harmonic spectrum, by frozen waves, a mode at Γ or on the zone's boundary is too soft, beside the calculation's noise, to be sure of its frequency or that it's real.", "The remaining notes are on the crystal's structure and ground state.", "The crystal's relaxation began in space group C2/m with 9 atoms in the primitive cell, and didn't keep that symmetry, though it ended within 0.03 Å of some that it had lacked."]}, "run_times": {"this_property": ["Drawing of randomly displaced supercells: 3 s on 4 vCPUs (Intel Xeon).", "r²SCAN+U single point, 82 runs (spin-polarised): from 15 s (54 atoms, 12 k-points) to 1.7 min (90 atoms, 18 k-points) on 16 vCPUs (AMD EPYC), summing to 57 min.", "PBEsol+U single point (18 atoms, 50 k-points, spin-polarised): 20 s on 4 vCPUs (AMD EPYC).", "PBEsol+U single point, 2 runs (spin-polarised): 9 s (9 atoms, 336 k-points) and 25 s (18 atoms, 192 k-points) on 16 vCPUs (AMD EPYC).", "PBEsol+U relaxation, 3 runs (18 atoms, spin-polarised): from 18 s (50 k-points, 8 steps) to 38 s (72 k-points, 10 steps) on 16 vCPUs (AMD EPYC), summing to 80 s.", "PBEsol+U single point with band energies, 4 runs (9 atoms, 336 k-points, spin-polarised): from 10 s (bands at 15 k-points) to 20 s (bands at 536 k-points) on 16 vCPUs (AMD EPYC), summing to 64 s.", "PBEsol+U DFPT permittivity and Born charges with their ground state (9 atoms, 216 k-points, further k-points of its own for the field's response, spin-polarised): 66 s on 16 vCPUs (AMD EPYC).", "phono3py and FourPhonon, phonon Boltzmann transport with three-phonon scattering and randomly sampled four-phonon processes, after a fit of force constants to given forces (9 atoms, 1,331 three-phonon q-points): 7.0 min on 16 vCPUs (AMD EPYC).", "Together these used 18 vCPU-hours."]}}